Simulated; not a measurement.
{"step": "CH3CH2OH* → CH2CH2OH* + H*", "covered_by": "CH2CHCH2*, 3 in the cell, or 3.0 a nm²", "face": "Rh(111)", "about": "Part of a network of reactions for the thermal atomic layer deposition of Rh on itself. The slab was cut from the crystal at rev-vdW-DF2's lattice (a = 3.811 Å), and is 6.6 Å thick, with its lowest 50% of atoms held. In rev-vdW-DF2's tests of this slab with Cl, CO and an adatom, a finer k-mesh than the energies' moved an energy of adsorption by up to 0.01 eV (0.6%), a wider cell (where the site was the same) by 0.04 eV (2.1%), and more held layers by 0.06 eV (3.0%), where the percentages are of those energies' mean size. The clean slab has no moment in rev-vdW-DF2, but r²SCAN+rVV10 has a magnetic state that is 3 meV an atom lower, which isn't used.", "method": "Plane-wave PAW DFT in our DFT code. rev-vdW-DF2 made the structures and vibrations, from starts that learned potentials proposed, and r²SCAN+rVV10, optB88-vdW and RPBE are single points on those structures. optB88-vdW is close kin to rev-vdW-DF2, so their agreement shows little. RPBE has no dispersion, so it binds large fragments too weakly, to the slab and to each other. A star marks what is adsorbed. Energies are electronic, with no zero-point energy unless they say so. PET-MAD ran with D3 dispersion. The slab is Rh64, with its lowest 32 atoms held, in a cell of 1.01 nm² by 25 Å, with a dipole correction. Its k-mesh is 2×2 shifted for structures and 3×3 shifted for energies, which are extrapolated from a Gaussian smearing of 0.2 eV. Each energy had a search for lower electronic states. rev-vdW-DF2's also tested for a magnet, and the other methods have spin only where it found one. In a bond or a structure the slab's atoms are marked (s) and the layer's (l), and z is from the slab's highest atom under the layer alone. Atoms count as bonded within 1.22 times the sum of their covalent radii plus 0.1 Å, and hollows of different stacking aren't told apart. Wavenumbers are with the slab held still, so by the reduced mass the stretch of a bond to one of its atoms is too low, by up to about half where that atom is much the lighter. The layer is held still too, so the stretch of a heavy atom's bond to one of its light atoms can be several times too low. The layer's copies are spectators, and whatever the equation names is added to them. Every structure has that same count, which stay whole on the slab but are arranged anew, and its energy is taken against the layer alone, as its own search arranged it, which needn't be the lowest way. What is added can squeeze the spectators into the rest of a small cell, which can cost more than on a wide face at this coverage. Only a metal atom that is added, bare or in a complex, may bond to spectators, and not if one of its ligands is their like. Any other bond to one counts as another species, and so as another step. Whether such a layer would form, or last at a process's temperature, isn't tested here. Each reactant and product is at its lowest found, in a cell of its own with the whole layer.", "the_layer_alone_in_rev-vdW-DF2": {"copies_by_their_bonds": {"C to 1 Rh (×3)": 3}}, "search": "The learned potential PET-MAD began 18 scans and 40 guesses with the bonds half made, tried tops in 112 further arrangements of the spectators, and refined the lowest. DFT tried 3 of its lowest paths, and a lower one may exist. Moves between sites, of the spectators too, are taken to be faster than the step.", "known_errors": ["Against 15 barriers of small molecules on Ru, Rh, Ir and NiAl, derived from measurements (three are those of functionals that match molecular beams, one of them RPBE), the mean absolute error was 0.41 eV (46% of the mean size) in rev-vdW-DF2, 0.50 (55%) in r²SCAN+rVV10, 0.35 (39%) in optB88-vdW and 0.16 (18%) in RPBE. On average rev-vdW-DF2 put the 7 from the gas 0.56 eV (77%) too low, the 5 splittings on the surface 0.29 eV (31%) too low and the 3 recombinations 0.28 eV (22%) too high. In rev-vdW-DF2, 29 differences between them of over 0.2 eV (0.87 on average) were 58% off, and 86% had the right sign. So rev-vdW-DF2 missed our pass mark (0.2 eV and 25%, with differences under 50% off and 85% right in sign). RPBE met it. Trends between faces are barely tested. No measured case had a halogen, a precursor or a large ligand, or was on Mo or a silicide.", "That check is of clean faces. Among spectators only two values were checked, water's binding among O on Ru and CO's barrier to burning among O on Rh (with 0.44 of a layer, against the measured 0.5), and the mean absolute error was 0.18 eV (20% of the mean size) in rev-vdW-DF2, 0.33 (37%) in r²SCAN+rVV10, 0.18 (21%) in optB88-vdW and 0.27 (30%) in RPBE. These are too few for a pass.", "A lower arrangement may exist. A fragment that is no step's reactant has seldom had such a start.", "Of 161 random states and tops on covered faces, a search twice as long from another seed found one lower by over 0.1 eV for 29 (18%), by 1.12 eV at most, and only a higher one for 25. It found one for 1 of the 2 that had none.", "In 14 random cases with no spin in the narrower cells, VASP's r²SCAN+rVV10 gave the saddles' heights over their two ends within 0.008 eV of this program's on average (1.0% of their mean size), and 0.04 eV at worst."], "outcome": "The top is a saddle that was converged on DFT's forces, with a negative curvature along its mode. DFT relaxations from its two sides gave the structures before and after it. Those could stop at 0.05 eV/Å, so either may be a shelf and no true minimum.", "top_above_the_reactants_eV": {"covered": {"rev-vdW-DF2": 0.88, "r²SCAN+rVV10": 0.76, "optB88-vdW": 1.02, "RPBE": 1.46, "range": "0.70 eV, 68% of their mean size (0.26 eV without RPBE)"}, "clean": {"rev-vdW-DF2": 0.64, "r²SCAN+rVV10": 0.59, "optB88-vdW": 0.74, "RPBE": 0.91}}, "top_above_the_free_molecule_eV": {"covered": {"rev-vdW-DF2": 0.28, "r²SCAN+rVV10": 0.04, "optB88-vdW": 0.32, "RPBE": 1.79, "range": "1.75 eV, 288% of their mean size (0.28 eV without RPBE)", "signs": "agree"}, "clean": {"rev-vdW-DF2": -0.12, "r²SCAN+rVV10": -0.36, "optB88-vdW": -0.07, "RPBE": 0.96}}, "top_above_the_products_eV": {"covered": {"rev-vdW-DF2": 0.67, "r²SCAN+rVV10": 0.7, "optB88-vdW": 0.68, "RPBE": 0.73, "range": "0.06 eV, 9% of their mean size (0.03 eV without RPBE)"}, "clean": {"rev-vdW-DF2": 0.68, "r²SCAN+rVV10": 0.74, "optB88-vdW": 0.7, "RPBE": 0.63}}, "reaction_energy_eV": {"covered": {"rev-vdW-DF2": 0.21, "r²SCAN+rVV10": 0.06, "optB88-vdW": 0.34, "RPBE": 0.73, "range": "0.67 eV, 200% of their mean size (0.28 eV without RPBE)", "signs": "agree"}, "clean": {"rev-vdW-DF2": -0.04, "r²SCAN+rVV10": -0.15, "optB88-vdW": 0.05, "RPBE": 0.28}}, "rise_of_the_top_from_the_clean_face_eV": {"rev-vdW-DF2": 0.4, "r²SCAN+rVV10": 0.4, "optB88-vdW": 0.38, "RPBE": 0.83, "range": "0.45 eV, 90% of their mean size (0.02 eV without RPBE)", "signs": "agree"}, "rates": {"about": "By transition-state theory, at kT/h over the highest in free energy of the top and the two sides, with no tunnelling, diffusion or count of equivalent paths. Where two fragments meet, a constant is per site, and is to be multiplied by both coverages. The adsorbate's atoms vibrate harmonically on a rigid slab, with imaginary modes and those under 50 cm⁻¹ raised to that, which understates the entropy of what is loosely bound. They leave out the layer's own vibrations and the entropy of its arrangements.", "°C": [200, 300, 400], "forward": {"rev-vdW-DF2_zero_point_change_to_the_top_eV": -0.14, "rev-vdW-DF2_prefactor_over_the_top_at_300_°C_per_s": "1.8e+11", "log10_rate_constant_per_s": {"rev-vdW-DF2": [3.3, 4.7, 5.7], "r²SCAN+rVV10": [4.6, 5.8, 6.7], "optB88-vdW": [1.9, 3.6, 4.7], "RPBE": [-2.8, -0.3, 1.4], "range": [7.4, 6.1, 5.3], "range_without_RPBE": [2.7, 2.2, 2.0]}}, "backward": {"rev-vdW-DF2_zero_point_change_to_the_top_eV": 0.01, "rev-vdW-DF2_prefactor_over_the_top_at_300_°C_per_s": "7.8e+12", "log10_rate_constant_per_s": {"rev-vdW-DF2": [5.5, 6.9, 7.8], "r²SCAN+rVV10": [5.2, 6.6, 7.6], "optB88-vdW": [5.5, 6.8, 7.8], "RPBE": [4.9, 6.4, 7.4], "range": [0.6, 0.5, 0.4], "range_without_RPBE": [0.3, 0.3, 0.2]}}, "from_the_gas": {"about": "Of an ideal gas that is trapped at every collision, and then either leaves or takes this step, on 15 sites a nm². It assumes a free way to where the path begins, which may be a ready hole in the layer, so the real chance may be orders of magnitude lower.", "collisions_per_site_and_s_at_10_Pa": [12000.0, 11000.0, 10000.0], "log10_chance_per_collision_if_the_way_in_is_free": {"rev-vdW-DF2": [-6.3, -5.9, -5.5], "r²SCAN+rVV10": [-3.7, -3.7, -3.7], "optB88-vdW": [-6.7, -6.2, -5.8], "RPBE": [-22.3, -19.1, -16.8], "range": [18.6, 15.4, 13.1], "range_without_RPBE": [3.0, 2.5, 2.1]}}}, "in_rev-vdW-DF2": {"apart": {"CH3CH2OH*": "no bond to the slab", "CH2CH2OH*": "C to 1 Rh", "H*": "H to 3 Rh"}, "along_the_path": {"before": {"eV_against_the_top_on_the_structures_mesh": -0.88, "parting_C1–H2_Å": 1.1, "bonded": "no bond to the slab"}, "top": {"eV_against_the_top_on_the_structures_mesh": 0.0, "parting_C1–H2_Å": 1.49, "bonded": "C to 1 Rh; H to 1 Rh; O to 1 Rh"}, "after": {"eV_against_the_top_on_the_structures_mesh": -0.49, "parting_C1–H2_Å": 2.33, "bonded": "C to 1 Rh; H to 3 Rh; O to 1 Rh"}}, "at_the_top": {"bonds_to_the_slab_Å": {"C1–Rh(s)": [2.27], "H2–Rh(s)": [1.68], "O8–Rh(s)": [2.35]}, "own_bonds_Å": {"C1–H3": 1.09, "C1–H4": 1.1, "C1–C5": 1.51, "C5–H6": 1.11, "C5–H7": 1.1, "C5–O8": 1.44, "O8–H9": 0.99}, "bader_charge_e": -0.08, "bader_charges_e": {"C1": -0.14, "H2": 0.01, "H3": 0.05, "H4": 0.01, "C5": 0.47, "H6": 0.01, "H7": 0.02, "O8": -1.04, "H9": 0.54}, "work_function_eV": {"the_layer_alone": 4.13, "with_it": 3.86}, "wavenumbers_cm-1": "913i 81 117 134 149 209 348 369 428 507 720 876 903 1030 1054 1116 1211 1275 1346 1385 1423 1656 2891 2937 2965 3052 3386", "to_the_nearest_spectators_Å": ["H9–H(l) 2.14", "H3–C(l) 2.38", "O8–H(l) 2.47"], "structure_Å": "C1 0.00 0.00 2.19; H2 -0.18 0.96 1.06; H3 -0.26 -1.06 2.32; H4 -0.77 0.59 2.72; C5 1.37 0.29 2.76; H6 1.38 0.10 3.85; H7 1.67 1.34 2.58; O8 2.40 -0.51 2.15; H9 2.03 -1.40 1.97; Rh(s) -0.07 -0.28 -0.06; Rh(s) 2.63 -0.27 -0.18; H(l) 2.59 -3.44 2.34; C(l) -1.66 -2.95 1.96; H(l) 4.35 1.01 2.21"}}, "notes": ["CH3CH2OH* is bound differently on the clean face (O to 1 Rh), so the two faces' values are of unlike states.", "In RPBE the reactant lies above the free molecule at this structure, so barriers and rates from that state mean little there."], "doubts": ["The barrier to getting through the layer from the gas has no estimate here, and may be what limits this step."], "run_times": ["a search for a fragment's layers with the learned potential PET-MAD (136 atoms): 3,012 s on 16 vCPUs (AMD EPYC).", "anneals by molecular dynamics, and relaxations with a learned potential, and not DFT (88 atoms): 107 s on one shared H100.", "relaxations with a learned potential, and not DFT (88 atoms): 1 s on one shared H100.", "rev-vdW-DF2 relaxation of a slab in our DFT code, 5 runs (88 atoms): 83 to 117 s each on 16 vCPUs (AMD EPYC).", "rev-vdW-DF2 single point on a slab in our DFT code, with a search for lower electronic states, 3 runs (88 to 97 atoms): 38 to 1,022 s each on 16 vCPUs (AMD EPYC, Intel Xeon).", "a search for a fragment's poses with the learned potential PET-MAD (73 atoms): 533 s on 16 vCPUs (AMD EPYC).", "a search for a step's saddles with the learned potential PET-MAD, 2 runs (73 to 97 atoms): 588 to 862 s each on 16 vCPUs (AMD EPYC, Intel Xeon).", "a search for a fragment's poses among spectators with the learned potential PET-MAD (97 atoms): 300 s on 16 vCPUs (AMD EPYC).", "rev-vdW-DF2 search for a saddle and its ends in our DFT code, with the learned potential PET-MAD choosing the steps (97 atoms): 996 s on 16 vCPUs (Intel Xeon).", "r²SCAN+rVV10 single point on a slab in our DFT code, with a search for lower electronic states, 2 runs (88 to 97 atoms): 129 to 163 s each on 16 vCPUs (AMD EPYC).", "optB88-vdW single point on a slab in our DFT code, with a search for lower electronic states, 2 runs (88 to 97 atoms): 55 to 67 s each on 16 vCPUs (AMD EPYC).", "RPBE single point on a slab in our DFT code, with a search for lower electronic states, 2 runs (88 to 97 atoms): 44 s each on 16 vCPUs (AMD EPYC).", "rev-vdW-DF2 force constants of an adsorbate by finite differences in our DFT code, 2 runs (97 atoms): 429 to 469 s each on 16 vCPUs (AMD EPYC)."]}